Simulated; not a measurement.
{"formula": "ScTi5Rh6", "space_group": "Cmmm", "property": "Bader charges", "method": {"name": "r²SCAN, with Bader's analysis of the density", "program": "our DFT code", "known_error": "In our tests on over 100 crystals, our DFT code's and VASP's mean charges of an element differed by 0.01 e in the median, and by about 0.3 e at most, in perchlorates, where our DFT code's match a calculation with all the electrons."}, "notes": ["Sites are numbered by element in the order of the structure's list, and are given only where an element's atoms differ by 0.05 e or more.", "A Bader charge is not an oxidation state: in a salt it's usually smaller, and in an alloy it also counts how the atoms share the space.", "Our own script averages the atoms' charges, and gives any maximum of the density on a bond between two like atoms of a non-metal or metalloid to those atoms.", "Electrons between the atoms, as in an electride, count as an atom's unless the density has a maximum there.", "The remaining notes are on the crystal's structure and ground state.", "r²SCAN can give a metal moments that are too large, or that the real one lacks, and can choose the wrong order."], "caution": "The crystal's structure or ground state is in some doubt; see the notes after the results.", "structure": {"cell": {"a": 4.234, "b": 12.683, "c": 6.772}, "sites": [["Sc", "2a", 0, 0, 0], ["Ti", "2d", 0, 0, 0.5], ["Ti", "4i", 0, 0.3242, 0], ["Ti", "4j", 0, 0.3346, 0.5], ["Rh", "4l", 0, 0.5, 0.2631], ["Rh", "8n", 0, 0.1688, 0.2727]], "relaxed_in": "r²SCAN", "starting_structure": "a calculated one from the Alexandria database"}, "values": {"mean_charges_e": {"Sc": 1.58, "Ti": 1.42, "Rh": -1.45}, "charges_of_unlike_sites_e": {"Ti1": 1.48, "Ti2": 1.31, "Ti3": 1.5}, "mean_basin_volumes_Å3": {"Sc": 10.1, "Ti": 9.8, "Rh": 20.5}}, "ground_state": {"method": "r²SCAN", "program": "our DFT code", "energy_above_hull_meV_per_atom": 27, "magnetic_order": "antiferromagnetic", "kind_of_order_is_decided_in_this_method": false}, "notes_on_the_results": {"notes": ["The remaining notes are on the crystal's structure and ground state.", "The magnetic order is undecided, since the lowest states are too close to rank with confidence."]}, "run_times": {"this_property": ["Our DFT code, r²SCAN single point with Bader charges (24 atoms, 240 k-points, spin-polarised): 92 s on 16 vCPUs (AMD EPYC)."]}}